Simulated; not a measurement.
{"formula": "CoRhPt", "space_group": "I4mm", "property": "Bader charges", "method": {"name": "r²SCAN, with Bader's analysis of the density", "program": "our DFT code", "known_error": "In our tests on over 100 crystals, our DFT code's and VASP's mean charges of an element differed by 0.01 e in the median, and by about 0.3 e at most, in perchlorates, where our DFT code's match a calculation with all the electrons."}, "notes": ["A Bader charge is not an oxidation state: in a salt it's usually smaller, and in an alloy it also counts how the atoms share the space.", "Our own script averages the atoms' charges, and gives any maximum of the density on a bond between two like atoms of a non-metal or metalloid to those atoms.", "Electrons between the atoms, as in an electride, count as an atom's unless the density has a maximum there.", "The values leave out spin–orbit coupling.", "The remaining notes are on the crystal's structure and ground state.", "r²SCAN puts the magnetic metals Cr, Fe and Co too low in energy beside many of their compounds, so one that has been made can seem unstable, most of all where that element is among its competing phases.", "The magnetic orders were compared without spin–orbit coupling, which is strong on Rh, and can change which is lowest.", "r²SCAN can give a metal moments that are too large, or that the real one lacks, and can choose the wrong order."], "values": {"mean_charges_e": {"Co": 0.52, "Rh": -0.11, "Pt": -0.41}, "mean_basin_volumes_Å3": {"Co": 10.0, "Rh": 14.4, "Pt": 16.4}}, "structure": {"cell": {"a": 2.705, "c": 11.132}, "sites": [["Co", "2a", 0, 0, 0], ["Rh", "2a", 0, 0, 0.3479], ["Pt", "2a", 0, 0, 0.6635]], "relaxed_in": "r²SCAN", "starting_structure": "a calculated one from the Alexandria database"}, "ground_state": {"method": "r²SCAN", "program": "our DFT code", "energy_above_hull_meV_per_atom": 21, "magnetic_order": "ferromagnetic"}, "run_times": {"this_property": ["Our DFT code, r²SCAN single point with Bader charges (3 atoms, 5,400 k-points, spin-polarised): 2.1 min on 4 vCPUs (AMD EPYC)."]}}